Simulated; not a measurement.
{"formula": "TiTaNb2C4", "space_group": "P2/m", "property": "electric field gradients and quadrupole couplings", "method": {"name": "r²SCAN", "program": "dft", "known_error": "In our tests on 74 crystals, 83 quadrupole couplings of various elements lay typically 10% from the measured ones, and within 25% four times in five, though small ones can be far off."}, "notes": ["The gradients are for atoms at rest. Vzz is the tensor's principal value of largest size. A coupling is the size of eQVzz/h, for the isotope's tabulated quadrupole moment Q (Stone, IAEA, INDC(NDS)-0833, 2021). A site's number counts its element's sites in the structure's order.", "Spin–orbit coupling is left out, which can move the gradients at and beside Ta. In our tests it moved some heavy elements' by next to nothing, and Bi's in Bi₂Se₃ by over half."], "caution": "Some of these results are doubtful; see the notes after them.", "values": {"sites": {"Ti": {"Vzz_1e21_V_per_m2": -0.34, "asymmetry": 0.81, "isotope": "49Ti", "quadrupole_coupling_size_MHz": 2.03, "highest_NQR_line_MHz": 0.404}, "Ta": {"Vzz_1e21_V_per_m2": -2.53, "asymmetry": 0.79, "isotope": "181Ta", "quadrupole_coupling_size_MHz": 194, "highest_NQR_line_MHz": 38.7}, "Nb1": {"Vzz_1e21_V_per_m2": -1.19, "asymmetry": 0.42, "Vzz_axis": "along c", "isotope": "93Nb", "quadrupole_coupling_size_MHz": 9.23, "highest_NQR_line_MHz": 1.52}, "Nb2": {"Vzz_1e21_V_per_m2": -0.8, "asymmetry": 0.47, "Vzz_axis": "at 46° to its shortest bond (to C)", "isotope": "93Nb", "quadrupole_coupling_size_MHz": 6.21, "highest_NQR_line_MHz": 1.02}, "C1": {"Vzz_1e21_V_per_m2": 0.23, "asymmetry": 0.07}, "C2": {"Vzz_1e21_V_per_m2": -0.28, "asymmetry": 0.1}}}, "structure": {"cell": {"a": 5.435, "b": 3.139, "c": 5.445, "beta": 109.38}, "sites": [["Ti", "1a", 0, 0, 0], ["Ta", "1e", 0.5, 0.5, 0], ["Nb", "1f", 0, 0.5, 0.5], ["Nb", "1g", 0.5, 0, 0.5], ["C", "2m", 0.2499, 0, 0.7549], ["C", "2n", 0.2468, 0.5, 0.2445]], "relaxed_in": "r²SCAN", "starting_structure": "a calculated one from the Alexandria database"}, "ground_state": {"method": "r²SCAN", "program": "dft", "energy_above_hull_meV_per_atom": 6, "magnetic_order": "none"}, "notes_on_the_results": {"notes": ["At Nb1, a coarser mesh of k-points changes the gradient by 6%.", "By Löwdin's projections, Nb1's d orbitals hold 3.92 electrons, and dxy + dx²−y² − (dxz + dyz)/2 − dz² is −0.02, with z along the axis of Vzz; Nb2's d orbitals hold 3.92 electrons, and dxy + dx²−y² − (dxz + dyz)/2 − dz² is −0.02, with z along the axis of Vzz. These counts move charge from anions to cations, so they compare only between sites with like neighbours, and to about 0.03 electron. A positive imbalance makes Vzz more positive, but uneven p orbitals, which aren't counted, often outweigh it.", "At Ti, Ta, C1 and C2, a coarser mesh of k-points may change the gradient by up to a quarter, or by 0.04 × 10²¹ V/m² where it is small.", "Where the asymmetry is near 1, Vzz's sign and axis say little."]}, "run_times": {"this_property": ["r²SCAN single point with electric field gradients, 2 runs (8 atoms): 14 s (2,000 k-points) and 41 s (4,290 k-points) on 16 vCPUs.", "r²SCAN single point (8 atoms, 960 k-points): 10 s on 16 vCPUs (AMD EPYC).", "Together these used 17 vCPU-minutes."]}}